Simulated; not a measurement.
{"formula": "Cs3ZnH5", "space_group": "I4/mcm", "property": "point defect", "of": {"defect": "K on Cs's site", "site": ["Cs", "8h", 0.1781, 0.6781, 0]}, "method": {"name": "HSE06 supercell at one k-point, with the atoms held where r²SCAN left them after a search in PBEsol, and corrected for its size", "program": "VASP 6.6.1, with our DFT code for the band gap and the permittivities, and pydefect 0.10.1 for the correction"}, "notes": ["An electron that might trap itself beside it wasn't sought. This K has no valence electron left to give once the defect's charge is 0, so at +2 the further holes are on the host's atoms. Only the nearest neighbours are listed, so longer bonds may be left out.", "The remaining notes are on the crystal's structure and ground state.", "The gap in r²SCAN is typically 20 to 30% too narrow, by our tests."], "caution": "Some of these results are doubtful; see the notes after them.", "values": {"host_band_gap_eV": 3.71, "stable_charges": [2, 0], "transition_levels": [{"charges": "+2/0", "above_valence_band_eV": 0.96, "below_conduction_band_eV": 2.75}]}, "structure": {"cell": {"a": 8.246, "c": 12.206}, "sites": [["Cs", "4a", 0, 0, 0.25], ["Cs", "8h", 0.1781, 0.6781, 0], ["Zn", "4b", 0, 0.5, 0.25], ["H", "4c", 0, 0, 0], ["H", "16l", 0.1149, 0.6149, 0.3297]], "relaxed_in": "r²SCAN", "starting_structure": "a calculated one from the Materials Project"}, "ground_state": {"method": "r²SCAN", "program": "our DFT code", "energy_above_hull_meV_per_atom": 0, "magnetic_order": "none"}, "notes_on_the_results": {"notes": ["Charges from +2 to −2 were calculated, in a supercell of 72 atoms whose images lie 11.7 Å apart. There, at one mean-value k-point, away from Γ, VASP relaxed 19 defect structures with PBEsol, and then, with r²SCAN, the best at each charge that the defect held. A relaxation stops, often at its first step in the second functional, once it is predicted to gain under 4 meV more in the first or 8 meV in the second, and that gain is counted. One that runs out of steps may have up to 50 meV left. The size correction (after Kumagai and Oba) uses a static permittivity of 8.0 to 8.6 by axis. Of two sites it is on the one that is lowest at a charge of 0, by 0.10 eV in PBEsol. Its other charges were started only there, and on another site its levels may differ.", "VASP then ran HSE06 on four of the defect's structures and on the perfect cell, with the atoms held. Those are the states that were stable in r²SCAN or might become so, and the hybrid hasn't tested any other charge. The valence-band top is the perfect cell's highest level, moved by r²SCAN's step from its k-point to the true top, and the gap of 3.7 eV is HSE06's by our DFT code.", "As the Fermi level rises through the gap, the defect's charge goes from +2 to 0. (+2/0) lies 0.96 eV above the valence-band top and 2.75 eV below the conduction-band bottom. It takes more than one electron at once (negative U), and there the charge +1 lies 0.77 eV higher. No negative state was found to be stable in the gap (though the crossing (0/−1) lies only 0.12 eV inside the conduction band).", "Counting from the valence-band top, the study from r²SCAN's energies, in the same gap, has (+2/0) at 0.89 eV.", "At a charge of 0, it has 8 H at 2.85 to 3.18 Å and 2 Zn at 3.60 Å, where Cs had 8 H at 3.03 to 3.23 Å and 2 Zn at 3.69 Å. At a charge of +2, it has 7 H at 2.64 to 3.12 Å and 2 Zn at 3.31 to 3.50 Å, where Cs had 8 H at 3.03 to 3.23 Å and 2 Zn at 3.69 Å (of which 1 H is now 3.60 Å away), and lies 0.5 Å off the site, and one H atom has moved 3.5 Å off its site, and two H have formed a bond of 0.78 Å.", "At a charge of +2, HSE06 leaves a force of 1.0 eV/Å, net of any in the perfect cell, on an atom, so that state might gain up to some tenths of an eV by relaxing.", "HSE06 often makes so wide a gap too narrow, by a few tenths of an eV or, in the widest, by over 2 eV, so levels may lie further from one edge or both than is given, and one just inside the true gap may be missed."], "on_the_method": {"known_error": "This sort of defect wasn't checked systematically, but donors' levels deeper than 0.1 eV were 0.3 eV from measured ones on average, and anion vacancies' 0.5 eV."}}, "run_times": {"this_property": ["Our DFT code, r²SCAN single point (18 atoms, 3×3×3 k-mesh): 7 s on 4 vCPUs (AMD EPYC).", "Our DFT code, HSE06 single point (18 atoms, 16 k-points): 36 s on 16 vCPUs (AMD EPYC).", "Our DFT code, r²SCAN single point with band energies (18 atoms, 75 k-points, bands at 4 k-points): 10 s on 4 vCPUs (AMD EPYC).", "Our DFT code, r²SCAN DFPT Γ-point phonons, permittivity and Born charges with their ground state (18 atoms, 3×3×3 k-mesh, further k-points of its own for the field's response): 28 s on 16 vCPUs (AMD EPYC).", "pydefect, finite-size charge corrections, 23 runs: 2 to 5 s each on 4 vCPUs, summing to 60 s.", "Its runs, timed or not, include those on the perfect crystal, and the semilocal search for the defect's structures."]}}